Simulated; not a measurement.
{"formula": "Sr2CuZn3Sn4", "space_group": "P-4m2", "property": "orbital make-up of the electronic states", "method": {"name": "r²SCAN, with Löwdin's projections of the states", "program": "our DFT code", "known_error": "In our tests on 61 crystals, our DFT code and VASP agreed within 0.05 eV on a centre and 1 point on a share nine times in ten, but another choice of orbitals often changes a share by 10 to 60% of itself, and typically moves a centre by 0.1 eV, or by 0.3 for an early metal's d and 0.7 for a metal's p."}, "notes": ["Our DFT code projects the states on free atoms' orbitals, made orthogonal by Löwdin's method, and our own script averages over energy, so counts and shares are approximate.", "A shell's centre is the mean energy of the middle 80% of its filled states, over all its element's atoms, and its marks are the means around their 10% and 90% points. Its count includes its share of the bonds, so a formally empty shell has one too.", "In our tests against measurement (in arXiv:1505.05245 and arXiv:2007.11150), r²SCAN put the d states of Zn and Cd 1.6 to 3.2 eV too high.", "Energies are from the Fermi level, and states are counted down to −12 eV, or −17 for Zn 3d, Sn 5s and Sn 5p. A shell may have gaps between its marks, so its centre is a mean and needn't be a level. Weight in a distant band can pull a mark far out, and the centre too.", "Densities of states are of both spins, and are converged to about 5%, except beside narrow peaks and in dips. Those at the Fermi level are averaged over about 0.1 eV, so beside a steep edge they take in its tail.", "The rest of the states lies in shells that aren't named, such as most elements' outer s, or in no orbital, as between the atoms. Most metals' empty p shells aren't projected on, so their neighbours' counts and shares take in part of that weight.", "The empty d shell of Sr is projected on for the shares, and not for the counts.", "The d shell of Sr is wide enough to take in part of the neighbours' states, so its weight at the Fermi level can be too high.", "These states are calculated without spin–orbit coupling, which would split Sn 5p."], "structure": {"cell": {"a": 4.587, "c": 11.3}, "sites": [["Sr", "2g", 0, 0.5, 0.2375], ["Cu", "1a", 0, 0, 0], ["Zn", "1b", 0.5, 0.5, 0], ["Zn", "2g", 0, 0.5, 0.6427], ["Sn", "1c", 0.5, 0.5, 0.5], ["Sn", "1d", 0, 0, 0.5], ["Sn", "2g", 0, 0.5, 0.8745]], "relaxed_in": "r²SCAN", "starting_structure": "a calculated one from the Alexandria database"}, "values": {"filled_shells": {"Cu 3d": {"electrons_per_atom": 9.8, "centre_eV": -2.85, "lower_mark_eV": -3.4, "upper_mark_eV": -2.0}, "Zn 3d": {"electrons_per_atom": 10.0, "centre_eV": -7.7, "lower_mark_eV": -8.0, "upper_mark_eV": -7.4}, "Sn 5s": {"electrons_per_atom": 1.7, "centre_eV": -7.41, "lower_mark_eV": -9.7, "upper_mark_eV": -2.7}, "Sn 5p": {"electrons_per_atom": 3.6, "centre_eV": -2.66, "lower_mark_eV": -6.3, "upper_mark_eV": -0.6}}, "states_at_the_fermi_level_per_eV_per_atom": 0.29, "mean_states_per_eV_per_atom_in_ranges_from_the_fermi_level": {"−1.5 to 0 eV": 0.43, "−0.3 to 0 eV": 0.36, "0 to 0.3 eV": 0.18, "0 to 1.5 eV": 0.24}, "shares_at_the_fermi_level_percent": {"Sn 5p": 58, "Sr 4d": 19, "Sn 5s": 6, "Cu 3d": 5, "Zn 3d": 1, "the rest": 12}, "states_at_the_fermi_level_per_eV_per_atom_of_its_element": {"Sr 4d": 0.27, "Cu 3d": 0.13, "Zn 3d": 0.011, "Sn 5s": 0.044, "Sn 5p": 0.42}}, "ground_state": {"method": "r²SCAN", "program": "our DFT code", "energy_above_hull_meV_per_atom": 28, "magnetic_order": "none"}, "notes_on_the_results": {"notes": ["Within 1.5 eV of the Fermi level the density of states, per eV and atom and averaged over about 0.1 eV, is highest (0.55) at the upper end of that range. Within 1.5 eV of the Fermi level it is lowest (0.14) at +0.25 eV."]}, "run_times": {"this_property": ["Our DFT code, r²SCAN single point with density of states, 2 runs (10 atoms, 256 k-points, 1,176-point k-mesh for the density of states): 39 to 42 s each on 16 vCPUs (AMD EPYC).", "Of these, the runs added for the analysis of the shells (methods run: r²SCAN) used 11 vCPU-minutes.", "Of these, the runs added for the analysis of the Fermi level (methods run: r²SCAN) used 10 vCPU-minutes.", "A calculation may also rest on runs that weren't added for it."]}}